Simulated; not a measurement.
{"formula": "CdO", "space_group": "Fm-3m", "property": "quasiparticle band gap", "method": {"name": "G₀W₀ from HSE06 with the DFT code's correction for the incomplete basis, without phonons or spin–orbit coupling", "program": "The DFT code, with the basis correction from", "known_error": "In our tests on 2 compounds of Cd, G₀W₀ from HSE06 with the basis correction and the self-energy's diagonal alone missed 2 measured band gaps by 0.3 eV on average (by 42% in the median) and by 0.6 at worst, and was always too wide. Spin–orbit coupling was included in 1 of those tests. In our tests on six crystals whose gaps in r²SCAN are too narrow to start from, with an extrapolated basis, G₀W₀ from HSE06 without spin–orbit coupling was 0.1 to 0.5 eV wider than the measured gap."}, "caution": "The crystal's structure or ground state is in some doubt; see the notes after the results.", "values": {"band_gap_eV": 1.42, "gap_type": "indirect", "valence_top_at": "L", "conduction_bottom_at": "Γ", "least_direct_gap_eV": 2.54, "least_direct_gap_at": "Γ", "numerical_error_eV": 0.27, "quasiparticle_weight_at_valence_top": 0.77, "quasiparticle_weight_at_conduction_bottom": 0.84, "gap_between_the_same_states_in_HSE06_eV": 0.9, "gap_between_the_same_states_with_bare_exchange_eV": 8.1}, "measured": ["The measured band gap is 0.84 eV, an indirect gap, at 100 K, by thermoreflectance, taken here to be of the form with space group Fm-3m (quoted by Menéndez-Proupin et al., arXiv:cond-mat/0405700, 2004).", "The measured least direct gap is 2.16 eV, corrected for the carriers' band filling and gap renormalisation, at room temperature, by optical absorption, on a single-crystal film (Jefferson et al., Applied Physics Letters, 2008).", "A measured gap includes the effects of vibrations and of spin–orbit coupling, which usually narrow it, and an optical one is lower again by the exciton's binding. Where the gap is indirect, a value that isn't said to be direct or indirect may be the lowest direct gap.", "Measured: optical gap 2.1 eV (mostly optical gaps, may exceed electronic gap).", "Measured: optical gap 2.5 eV.", "Measured: optical gap 2.5 eV (direct).", "Measured: smallest direct gap 2.29 eV (polycrystal, optical, degenerate n-type, annealed at 1000 C, Burstein-shifted, photocurrent spectroscopy).", "Measured: smallest direct gap 2.3 eV (rocksalt, optical band gap).", "Measured: smallest direct gap 2.29 eV (polycrystal, Burstein-shifted, degenerate n-type, 0.9-1.6e20 electrons per cm3, photocurrent quantum-yield spectra)."], "structure": {"cell": {"a": 4.706}, "sites": [["Cd", "4a", 0, 0, 0], ["O", "4b", 0.5, 0.5, 0.5]], "relaxed_in": "r²SCAN", "starting_structure": "a measured one from the Crystallography Open Database"}, "ground_state": {"method": "r²SCAN", "program": "dft", "energy_above_hull_meV_per_atom": 0, "band_gap_eV": 0.1, "magnetic_order": "none"}, "notes_on_the_results": {"notes": ["On 1000 k-points, with the screening and the empty bands cut off at 100 eV, G₀W₀'s gap is an unconverged 0.77 eV between the final edge states. Extrapolating the mesh, from 512 and 1000 points, changes that by −0.01 eV. The DFT code's own correction for the incomplete basis, taken from two further runs on that finer mesh, one without it and one with it and with the program's own choice of bands and screening cutoff, changes it by +0.66 eV. The numerical error is about ±0.27 eV, mostly from the basis. The basis's share of that error isn't measured for this crystal, but is taken as 40% of the correction, and at least 0.25 eV.", "The compact d levels of Cd converge very slowly with the basis in GW, so where they form a band edge, the gap rests on the DFT code's correction for that basis, and may be off by a few tenths of an eV. Its accuracy isn't established for Cd, where the error may be larger.", "Spin–orbit coupling changes r²SCAN's gap by under 0.02 eV.", "As is usual, this G₀W₀ takes only the self-energy's diagonal, and linearises the quasiparticle equation. The weights Z are from the runs without the basis correction.", "The DFT code gives the quasiparticle levels and their correction for the basis, and our own scripts extrapolate them in k-points and interpolate them onto a denser mesh of k-points.", "The remaining notes are on the crystal's structure and ground state.", "Learned potentials relaxed some other structures of this formula and put them higher, and DFT didn't calculate them, so one may still be lower."]}, "run_times": {"this_property": ["G₀W₀@HSE06 quasiparticle energies with their ground state, 2 runs (2 atoms, 72 bands, 100 eV screening cutoff): 2.8 min (8×8×8 k-mesh) and 8.2 min (10×10×10 k-mesh) on 4 vCPUs (Intel Xeon).", "r²SCAN single point with band energies (2 atoms, 12×12×12 k-mesh, bands at 21 k-points): 2 s on 4 vCPUs (Intel Xeon).", "G₀W₀@HSE06 quasiparticle energies without the basis correction, with their ground state (2 atoms, 10×10×10 k-mesh, 72 bands, 100 eV screening cutoff): 2.1 min on 4 vCPUs (Intel Xeon).", "G₀W₀@HSE06 quasiparticle energies with the basis correction, with their ground state (2 atoms, 10×10×10 k-mesh, 61 bands, 100 eV screening cutoff): 2.1 min on 4 vCPUs (Intel Xeon).", "r²SCAN+SOC single point with band energies (2 atoms, 10×10×10 k-mesh, with a search for the band edges): 7 s on 4 vCPUs (Intel Xeon).", "Together these used 61 vCPU-minutes."]}}